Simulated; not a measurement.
{"formula": "Ca2GeI6", "space_group": "P-31m", "property": "Bader charges", "method": {"name": "r²SCAN+rVV10, with Bader's analysis of the density", "program": "our DFT code", "known_error": "In our tests on over 100 crystals, our DFT code's and VASP's mean charges of an element differed by 0.01 e in the median, and by about 0.3 e at most, in perchlorates, where our DFT code's match a calculation with all the electrons."}, "notes": ["A Bader charge is not an oxidation state: in a salt it's usually smaller, and in an alloy it also counts how the atoms share the space.", "Our own script averages the atoms' charges, and gives any maximum of the density on a bond between two like atoms of a non-metal or metalloid to those atoms.", "The values leave out spin–orbit coupling.", "The remaining notes are on the crystal's structure and ground state.", "The gap of a halide in r²SCAN+rVV10 is typically 25 to 35% too narrow, by our tests.", "With spin–orbit coupling a gap in r²SCAN+rVV10 is usually too narrow, so it needn't be nearer the real one than the gap without."], "values": {"mean_charges_e": {"Ca": 1.51, "Ge": 0.77, "I": -0.63}, "mean_basin_volumes_Å3": {"Ca": 14.4, "Ge": 19.5, "I": 49.7}}, "structure": {"cell": {"a": 7.613, "c": 6.947}, "sites": [["Ca", "2c", "1/3", "2/3", 0], ["Ge", "1a", 0, 0, 0], ["I", "6k", 0.3231, 0, 0.2526]], "relaxed_in": "r²SCAN+rVV10", "starting_structure": "a calculated one from the Alexandria database"}, "ground_state": {"method": "r²SCAN+rVV10", "program": "our DFT code", "energy_above_hull_meV_per_atom": 4, "magnetic_order": "none"}, "run_times": {"this_property": ["Our DFT code, r²SCAN+rVV10 single point with Bader charges (9 atoms, 150 k-points): 43 s on 4 vCPUs (Intel Xeon)."]}}